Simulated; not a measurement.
{"formula": "Hf2FePtBi2", "space_group": "I-42d", "property": "lattice thermal conductivity", "of": {"temperature_K": 300}, "method": {"name": "the phonons' Boltzmann equation with three-phonon, four-phonon and isotope scattering, and wave-like tunnelling between branches, on forces from r²SCAN", "program": "The DFT code, phono3py 4.13 and FourPhonon 1.3, with our own scripts for the force constants", "known_error": "In our test of r²SCAN near 300 K on 44 crystals that are bonded in three dimensions, it lay typically 13% above single crystals' measured values and 50% above polycrystals', and one in ten was off by a factor of 2."}, "notes": ["The crystal is taken as perfectly ordered, and any mixing of its elements on one kind of site, as in a solid solution, would usually lower the conductivity, and greatly if their masses differ widely.", "The conductivity is a mean over directions, for the perfect lattice as it is at 0 K, whether or not that survives to this temperature.", "The force constants were fitted to the forces in 118 randomly displaced supercells, with Born charges found by perturbation theory with r²SCAN.", "The strongest bonds set the cubic forces' share, which says little of a loosely held atom.", "The carriers' medians are weighted by the heat that each mode carries, and that of the free path needn't be the product of the other two. These medians follow whichever modes still carry the heat, so more scattering can raise them.", "Branches are counted from the lowest at each wavevector.", "The phonons' mesh has 810 wavevectors, and a listed mode's share of the heat is that of all its equivalent wavevectors together. The modes nearest Γ also stand for the longer waves that the mesh misses, so their shares, and those of the lowest frequencies, depend on the mesh.", "Tunnelling between branches is in the conductivity, and is left out of the shares of the heat and of the medians.", "Wavevectors q are in the reciprocal axes of the conventional cell.", "The vibrations are calculated without spin–orbit coupling, which can shift them with such heavy atoms.", "The remaining notes are on the crystal's structure and ground state.", "r²SCAN puts the magnetic metals Cr, Fe and Co too low in energy beside many of their compounds, so one that has been made can seem unstable, most of all where that element is among its competing phases.", "Without spin–orbit coupling, the gap in r²SCAN of a compound of Pb, Bi or Po can be far wider than the real one, as it is in PbTe and Bi₂Te₃."], "structure": {"cell": {"a": 6.345, "c": 12.552}, "sites": [["Hf", "8d", 0.2452, 0.25, 0.125], ["Fe", "4a", 0, 0, 0], ["Pt", "4b", 0, 0, 0.5], ["Bi", "8d", 0.773, 0.25, 0.125]], "relaxed_in": "r²SCAN", "starting_structure": "a calculated one from the Open Quantum Materials Database"}, "values": {"conductivity_W_per_m_K": 6.7, "conductivity_by_axis_W_per_m_K": {"a": 6.9, "b": 6.9, "c": 6.4}, "isotopically_pure_conductivity_W_per_m_K": 6.8, "conductivity_in_100_nm_grains_W_per_m_K": 4.1, "conductivity_by_axis_within_one_100_nm_grain_W_per_m_K": {"a": 4.2, "b": 4.2, "c": 3.9}, "frequency_below_which_heat_is_carried_in_100_nm_grains_cm-1": {"50%": 60, "90%": 123}, "percent_of_heat_by_the_lowest_three_branches_in_100_nm_grains": 57, "lattice_thermal_diffusivity_mm2_per_s": 3.6, "isochoric_heat_capacity_MJ_per_m3_K": 1.89, "heat_carriers": {"median_free_path_nm": 53, "median_speed_km_per_s": 2.0, "median_lifetime_ps": 25, "percent_of_heat_capacity_that_carries_half_the_heat": 1.4}, "frequency_below_which_heat_is_carried_cm-1": {"50%": 47, "90%": 107}, "percent_of_heat_by_frequency_cm-1": {"0 to 20": 10, "20 to 40": 31, "40 to 60": 25, "60 to 80": 10, "80 to 100": 9, "100 to 120": 8, "120 to 140": 3, "over 140": 4}, "percent_of_heat_by_branch": {"1": 20, "2": 24, "3": 27, "4": 2, "5": 2, "6": 1, "7 to 36": 24}, "modes_that_carry_the_most_heat": [{"branch": 3, "at": "q = (1/9, 0, 1/5)", "equivalent_wavevectors": 8, "frequency_cm-1": 31, "speed_km_per_s": 3.8, "lifetime_ps": 72, "percent_of_heat": 4.1}, {"branch": 3, "at": "q = (1/9, 0, 0)", "equivalent_wavevectors": 4, "frequency_cm-1": 24, "speed_km_per_s": 4.0, "lifetime_ps": 100, "percent_of_heat": 4.0}, {"branch": 3, "at": "q = (1/9, 1/9, 1/5)", "equivalent_wavevectors": 8, "frequency_cm-1": 38, "speed_km_per_s": 3.7, "lifetime_ps": 48, "percent_of_heat": 2.3}, {"branch": 3, "at": "q = (0, 0, 1/5)", "equivalent_wavevectors": 2, "frequency_cm-1": 22, "speed_km_per_s": 4.1, "lifetime_ps": 120, "percent_of_heat": 2.1}, {"branch": 3, "at": "q = (2/9, 1/9, 1/5)", "equivalent_wavevectors": 16, "frequency_cm-1": 54, "speed_km_per_s": 3.5, "lifetime_ps": 27, "percent_of_heat": 1.9}, {"branch": 2, "at": "q = (1/9, 0, 1/5)", "equivalent_wavevectors": 8, "frequency_cm-1": 18, "speed_km_per_s": 2.2, "lifetime_ps": 98, "percent_of_heat": 1.9}, {"branch": 1, "at": "q = (1/9, 0, 1/5)", "equivalent_wavevectors": 8, "frequency_cm-1": 16, "speed_km_per_s": 2.0, "lifetime_ps": 120, "percent_of_heat": 1.8}, {"branch": 1, "at": "q = (1/9, 0, 0)", "equivalent_wavevectors": 4, "frequency_cm-1": 11, "speed_km_per_s": 1.9, "lifetime_ps": 210, "percent_of_heat": 1.7}], "heat_capacity_weighted_anharmonic_linewidth_percent_of_frequency": 0.74, "cubic_forces_at_classical_thermal_displacements_percent_of_harmonic": 13, "four_phonon_percent_of_heat_carrying_phonons_scattering": 3, "tunnelling_percent_of_conductivity": 3}, "ground_state": {"method": "r²SCAN", "program": "dft", "energy_above_hull_meV_per_atom": 111, "magnetic_order": "none"}, "notes_on_the_results": {"notes": ["The conductivity would be 3% higher without four-phonon scattering, and unchanged in the relaxation-time approximation.", "Our own correction for the longest sound waves, which phono3py's mesh samples poorly, gives 10% of the conductivity.", "The grains' walls are taken to scatter every phonon. The conductivity in grains includes 0.20 W/(m K) of tunnelling, which was calculated again with the walls' scattering added to the modes' widths. The values by axis within one grain include tunnelling.", "By the fitted force constants, the lowest optical mode at Γ is 72 cm⁻¹, with 54% of its kinetic energy on Hf and 46% on Bi; and the lowest mode of the waves that double the cell, at the zone-boundary point q = (0, 0, 1), is 45 cm⁻¹, moving the atoms mostly perpendicular to c, with 43% of its kinetic energy on Bi, 37% on Hf and 15% on Pt. A mode can be low because its atoms are heavy, so these shares needn't show which atom is held most loosely.", "A separate calculation of its harmonic spectrum, by frozen waves, found no imaginary mode at its own wavevectors."]}, "run_times": {"this_property": ["Drawing of randomly displaced supercells: 2 s on 4 vCPUs (AMD EPYC).", "r²SCAN single point, 122 runs: from 22 s (36 atoms, 24 k-points) to 7.6 min (60 atoms, 60 k-points) on 16 vCPUs, summing to 2.8 h.", "r²SCAN DFPT permittivity and Born charges with their ground state (12 atoms, 147 k-points, further k-points of its own for the field's response): 2.6 min on 16 vCPUs (Intel Xeon).", "phono3py and FourPhonon, phonon Boltzmann transport with three-phonon scattering and randomly sampled four-phonon processes, after a fit of force constants to given forces (12 atoms, 810 three-phonon q-points): 3.6 min on 16 vCPUs (AMD EPYC).", "Together these used 46 vCPU-hours."]}}